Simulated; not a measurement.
{"formula": "FeVF6", "space_group": "R-3", "property": "Bader charges", "method": {"name": "r²SCAN+U (U = 2.5 eV on Fe and 1 eV on V), with Bader's analysis of the density", "program": "our DFT code", "known_error": "In our tests on over 100 crystals, our DFT code's and VASP's mean charges of an element differed by 0.01 e in the median, and by about 0.3 e at most, in perchlorates, where our DFT code's match a calculation with all the electrons."}, "notes": ["A Bader charge is not an oxidation state: in a salt it's usually smaller, and in an alloy it also counts how the atoms share the space.", "Our own script averages the atoms' charges, and gives any maximum of the density on a bond between two like atoms of a non-metal or metalloid to those atoms.", "The remaining notes are on the crystal's structure and ground state.", "In our tests on five chlorides and bromides, the gap in r²SCAN with a U was up to 1.5 eV too narrow. We have tested no fluoride, whose gap may be several eV too narrow.", "r²SCAN+U can choose the wrong magnetic order, or give one to a crystal that really has none.", "With a U, an order of the d orbitals can distort a crystal far more than it really does."], "structure": {"cell": {"a": 5.074, "c": 13.466}, "sites": [["Fe", "3a", 0, 0, 0], ["V", "3b", 0, 0, 0.5], ["F", "18f", 0.0014, 0.3843, 0.25]], "relaxed_in": "r²SCAN+U (U = 2.5 eV on Fe and 1 eV on V)", "starting_structure": "a calculated one from the Open Quantum Materials Database"}, "values": {"mean_charges_e": {"Fe": 2.16, "V": 2.19, "F": -0.72}, "mean_basin_volumes_Å3": {"Fe": 7.3, "V": 7.6, "F": 14.2}}, "ground_state": {"method": "r²SCAN+U", "program": "our DFT code", "energy_above_hull_meV_per_atom": 1, "magnetic_order": "ferrimagnetic"}, "notes_on_the_results": {"notes": ["The remaining notes are on the crystal's structure and ground state.", "The crystal's relaxation began in space group Fm-3m with 8 atoms in the primitive cell, and didn't keep that symmetry."]}, "run_times": {"this_property": ["Our DFT code, r²SCAN+U single point with Bader charges (32 atoms, 96 k-points, spin-polarised): 1.7 min on 16 vCPUs (AMD EPYC)."]}}